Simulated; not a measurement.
{"formula": "EuNi12B6", "space_group": "R-3m", "property": "orbital make-up of the electronic states", "method": {"name": "r²SCAN, with Löwdin's projections of the states", "program": "our DFT code", "known_error": "In our tests on 61 crystals, our DFT code and VASP agreed within 0.05 eV on a centre and 1 point on a share nine times in ten, but another choice of orbitals often changes a share by 10 to 60% of itself, and typically moves a centre by 0.1 eV, or by 0.3 for an early metal's d and 0.7 for a metal's p."}, "notes": ["Our DFT code projects the states on free atoms' orbitals, made orthogonal by Löwdin's method, and our own script averages over energy, so counts and shares are approximate.", "A shell's centre is the mean energy of the middle 80% of its filled states, over all its element's atoms, and its marks are the means around their 10% and 90% points. Its count includes its share of the bonds, so a formally empty shell has one too.", "Energies are from the Fermi level, and states are counted down to −12 eV, or −17 for Eu 5d and B 2p. A shell may have gaps between its marks, so its centre is a mean and needn't be a level. Weight in a distant band can pull a mark far out, and the centre too.", "Densities of states are of both spins, and are converged to about 5%, except beside narrow peaks and in dips. Those at the Fermi level are averaged over about 0.1 eV, so beside a steep edge they take in its tail.", "The rest of the states lies in shells that aren't named, such as most elements' outer s, or in no orbital, as between the atoms. Most metals' empty p shells aren't projected on, so their neighbours' counts and shares take in part of that weight.", "The d shell of Eu is wide enough to take in part of the neighbours' states, so its weight in the filled states and at the Fermi level can be too high.", "These states are calculated without spin–orbit coupling, which would split Eu 4f.", "The remaining notes are on the crystal's structure and ground state.", "r²SCAN puts Eu's filled 4f levels too high, which narrows the gap of a compound of divalent Eu or closes it, and its volume can be 5% too small. It also binds trivalent Eu too weakly, by about 0.6 eV for each Eu atom beyond its usual error, in our test against measurement.", "r²SCAN can choose the wrong magnetic order in a metal."], "caution": "The crystal's structure or ground state is in some doubt; see the notes after the results.", "structure": {"cell": {"a": 9.476, "c": 7.351}, "sites": [["Eu", "3a", 0, 0, 0], ["Ni", "18g", 0.3684, 0, 0.5], ["Ni", "18h", 0.0902, 0.9098, 0.3685], ["B", "18h", 0.1428, 0.8572, 0.624]], "relaxed_in": "r²SCAN", "starting_structure": "a measured one from the Crystallography Open Database"}, "values": {"filled_shells": {"Eu 5d": {"electrons_per_atom": 1.8, "centre_eV": -3.77, "lower_mark_eV": -9.3, "upper_mark_eV": -0.9}, "Eu 4f": {"electrons_per_atom": 6.8, "centre_eV": -0.29, "lower_mark_eV": -0.6, "upper_mark_eV": -0.2}, "Ni 3d": {"electrons_per_atom": 8.8, "centre_eV": -2.46, "lower_mark_eV": -4.7, "upper_mark_eV": -0.8}, "B 2p": {"electrons_per_atom": 2.7, "centre_eV": -4.6, "lower_mark_eV": -7.1, "upper_mark_eV": -1.9}}, "states_at_the_fermi_level_per_eV_per_atom": 0.54, "mean_states_per_eV_per_atom_in_ranges_from_the_fermi_level": {"−1.5 to 0 eV": 1.21, "−0.3 to 0 eV": 1.21, "0 to 0.3 eV": 0.5, "0 to 1.5 eV": 0.41}, "shares_at_the_fermi_level_percent": {"Ni 3d": 57, "Eu 4f": 18, "B 2p": 15, "Eu 5d": 3, "the rest": 8}, "states_at_the_fermi_level_per_eV_per_atom_of_its_element": {"Eu 5d": 0.26, "Eu 4f": 1.83, "Ni 3d": 0.49, "B 2p": 0.26}}, "ground_state": {"method": "r²SCAN", "program": "our DFT code", "energy_above_hull_meV_per_atom": 0, "magnetic_order": "antiferromagnetic", "kind_of_order_is_decided_in_this_method": false}, "notes_on_the_results": {"notes": ["Within 1.5 eV of the Fermi level the density of states, per eV and atom and averaged over about 0.1 eV, is highest (1.92) at the lower end of that range. Within 1.5 eV of the Fermi level it is lowest (0.28) at +1.25 eV.", "The remaining notes are on the crystal's structure and ground state.", "Learned potentials relaxed some other structures of this formula and put them higher, and DFT didn't calculate them, so one may still be lower.", "The magnetic order is undecided, since the lowest states are too close to rank with confidence."]}, "run_times": {"this_property": ["Our DFT code, r²SCAN single point with density of states (38 atoms, 5×5×5 k-mesh, 9×9×9 k-mesh for the density of states, spin-polarised): 2.4 min on 16 vCPUs (AMD EPYC)."]}}